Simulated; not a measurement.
{"formula": "La2ReO5", "space_group": "I4/m", "property": "infrared spectrum", "method": {"name": "r²SCAN, from the harmonic vibrations at Γ and the Born charges", "program": "dft", "known_error": "In our tests of r²SCAN on 200 measured infrared and Raman lines of 41 crystals, half of the frequencies were within 1.6% and nine in ten within 7%, soft ones worst, but no intensity was compared with a measurement."}, "notes": ["By symmetry, the optical modes are 6Ag + 6Bg + 6Eg, seen in Raman spectra alone; 5Au + 6Eu, seen in infrared spectra alone; and 4Bu, seen in neither.", "Only a few kinds of bond are examined in naming a mode's motion, so it may also stretch others.", "The lines are at their harmonic, transverse frequencies. Stability away from Γ wasn't calculated. Intensities are areas, averaged over directions and for a mole of the formula as it's written. A relative one has the largest as 100, and is null where symmetry forbids the line. Brackets give the direction of the field that is absorbed. Only the main shares of the kinetic energy are given.", "The values leave out spin–orbit coupling.", "The remaining notes are on the crystal's structure and ground state.", "The gap in r²SCAN is typically 20 to 30% too narrow, by our tests.", "With spin–orbit coupling a gap in r²SCAN is usually too narrow, so it needn't be nearer the real one than the gap without."], "structure": {"cell": {"a": 8.943, "c": 6.032}, "sites": [["La", "8h", 0.106, 0.3181, 0], ["Re", "4e", 0, 0, 0.314], ["O", "4d", 0, 0.5, 0.25], ["O", "16i", 0.0947, 0.8134, 0.242]], "relaxed_in": "r²SCAN", "starting_structure": "a calculated one from the Materials Project"}, "values": {"infrared_active_lines": 11, "strongest_line_cm-1": 279, "its_intensity_km_per_mol": 2682, "total_intensity_km_per_mol": 7808, "highest_polar_longitudinal_frequency_cm-1": 693, "lines": [{"frequency_cm-1": 101, "symmetry": "Ag", "relative_intensity": null, "raman_active": true, "kinetic_energy": "La 99%"}, {"frequency_cm-1": 103, "symmetry": "Eg", "relative_intensity": null, "raman_active": true, "kinetic_energy": "La 62%, Re 32%"}, {"frequency_cm-1": 104, "symmetry": "Eu (⊥ c)", "relative_intensity": 0, "raman_active": false, "kinetic_energy": "La 80%, Re 18%"}, {"frequency_cm-1": 111, "symmetry": "Au (∥ c)", "relative_intensity": 5, "raman_active": false, "kinetic_energy": "Re 48%, La 41%"}, {"frequency_cm-1": 126, "symmetry": "Bg", "relative_intensity": null, "raman_active": true, "kinetic_energy": "La 99%"}, {"frequency_cm-1": 144, "symmetry": "Eg", "relative_intensity": null, "raman_active": true, "kinetic_energy": "Re 36%, La 32%, O 32%", "motion": "shifts ReO₄ groups"}, {"frequency_cm-1": 150, "symmetry": "Bg", "relative_intensity": null, "raman_active": true, "kinetic_energy": "La 99%"}, {"frequency_cm-1": 154, "symmetry": "Eu (⊥ c)", "relative_intensity": 33, "raman_active": false, "kinetic_energy": "La 61%, Re 25%"}, {"frequency_cm-1": 155, "symmetry": "Bu", "relative_intensity": null, "raman_active": false, "kinetic_energy": "La 99%"}, {"frequency_cm-1": 202, "symmetry": "Ag", "relative_intensity": null, "raman_active": true, "kinetic_energy": "La 95%"}, {"frequency_cm-1": 204, "symmetry": "Au (∥ c)", "relative_intensity": 2, "raman_active": false, "kinetic_energy": "O 97%", "motion": "turns ReO₄ groups"}, {"frequency_cm-1": 235, "symmetry": "Bu", "relative_intensity": null, "raman_active": false, "kinetic_energy": "O 100%", "motion": "bends ReO₄ groups"}, {"frequency_cm-1": 239, "symmetry": "Eg", "relative_intensity": null, "raman_active": true, "kinetic_energy": "O 88%", "motion": "turns ReO₄ groups"}, {"frequency_cm-1": 240, "symmetry": "Ag", "relative_intensity": null, "raman_active": true, "kinetic_energy": "O 94%", "motion": "turns ReO₄ groups"}, {"frequency_cm-1": 272, "symmetry": "Au (∥ c)", "relative_intensity": 25, "raman_active": false, "kinetic_energy": "O 94%", "motion": "stretches La–O"}, {"frequency_cm-1": 279, "symmetry": "Eu (⊥ c)", "relative_intensity": 100, "raman_active": false, "kinetic_energy": "O 83%", "motion": "stretches La–O"}, {"frequency_cm-1": 290, "symmetry": "Eg", "relative_intensity": null, "raman_active": true, "kinetic_energy": "O 86%", "motion": "stretches La–O"}, {"frequency_cm-1": 297, "symmetry": "Ag", "relative_intensity": null, "raman_active": true, "kinetic_energy": "Re 56%, O 43%", "motion": "shifts ReO₄ groups"}, {"frequency_cm-1": 329, "symmetry": "Bg", "relative_intensity": null, "raman_active": true, "kinetic_energy": "O 100%", "motion": "bends ReO₄ groups"}, {"frequency_cm-1": 333, "symmetry": "Au (∥ c)", "relative_intensity": 10, "raman_active": false, "kinetic_energy": "O 86%", "motion": "bends ReO₄ groups"}, {"frequency_cm-1": 333, "symmetry": "Eu (⊥ c)", "relative_intensity": 3, "raman_active": false, "kinetic_energy": "O 99%", "motion": "turns ReO₄ groups"}, {"frequency_cm-1": 376, "symmetry": "Eg", "relative_intensity": null, "raman_active": true, "kinetic_energy": "O 93%", "motion": "bends ReO₄ groups"}, {"frequency_cm-1": 400, "symmetry": "Ag", "relative_intensity": null, "raman_active": true, "kinetic_energy": "O 58%, Re 42%", "motion": "bends ReO₄ groups"}, {"frequency_cm-1": 424, "symmetry": "Bg", "relative_intensity": null, "raman_active": true, "kinetic_energy": "O 100%", "motion": "stretches La–O"}, {"frequency_cm-1": 434, "symmetry": "Eu (⊥ c)", "relative_intensity": 31, "raman_active": false, "kinetic_energy": "O 95%", "motion": "stretches La–O"}, {"frequency_cm-1": 445, "symmetry": "Bu", "relative_intensity": null, "raman_active": false, "kinetic_energy": "O 100%", "motion": "bends ReO₄ groups"}, {"frequency_cm-1": 473, "symmetry": "Bu", "relative_intensity": null, "raman_active": false, "kinetic_energy": "O 99%", "motion": "stretches Re–O antisymmetrically"}, {"frequency_cm-1": 495, "symmetry": "Bg", "relative_intensity": null, "raman_active": true, "kinetic_energy": "O 100%", "motion": "bends ReO₄ groups"}, {"frequency_cm-1": 569, "symmetry": "Eg", "relative_intensity": null, "raman_active": true, "kinetic_energy": "O 95%", "motion": "stretches Re–O antisymmetrically"}, {"frequency_cm-1": 582, "symmetry": "Eu (⊥ c)", "relative_intensity": 62, "raman_active": false, "kinetic_energy": "O 94%", "motion": "stretches Re–O antisymmetrically"}, {"frequency_cm-1": 619, "symmetry": "Bg", "relative_intensity": null, "raman_active": true, "kinetic_energy": "O 99%", "motion": "stretches Re–O antisymmetrically"}, {"frequency_cm-1": 641, "symmetry": "Au (∥ c)", "relative_intensity": 19, "raman_active": false, "kinetic_energy": "O 97%", "motion": "stretches Re–O symmetrically"}, {"frequency_cm-1": 768, "symmetry": "Ag", "relative_intensity": null, "raman_active": true, "kinetic_energy": "O 99%", "motion": "stretches Re–O symmetrically"}]}, "ground_state": {"method": "r²SCAN", "program": "dft", "energy_above_hull_meV_per_atom": 0, "magnetic_order": "none"}, "notes_on_the_results": {"notes": ["The Born charges, as means over directions and each element's atoms, are 4.37 for La, 3.73 for Re and −2.49 for O. A line's dipole needn't follow from the mean Born charges, since their principal values run from 0.34 to 5.43 for Re and from −3.93 to −1.28 for O."]}, "run_times": {"this_property": ["r²SCAN DFPT Γ-point phonons, permittivity and Born charges with their ground state (16 atoms, 96 k-points, further k-points of its own for the field's response): 48 s on 16 vCPUs (AMD EPYC)."]}}